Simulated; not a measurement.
{"formula": "SrTiO3", "space_group": "Pm-3m", "property": "a dopant's or impurity's charge states, levels and formation energy", "of": {"defect": "Zr on Ti's site"}, "series": ["Guests on Ti's site in SrTiO3 (Pm-3m)", "Zr on Ti's site in different crystals"], "results": {"r²SCAN": {"method": {"name": "r²SCAN supercell at one k-point, searched from several starting structures in PBEsol, corrected for its size, and set against HSE06's band edges, with the energies of the states that are stable or nearly so from a larger supercell of 130 atoms", "program": "VASP 6.6.1 for the supercells and the alignment of the band edges, and our DFT code for the host's permittivities, gap in HSE06 and competing phases, with our own scripts for the search, the relaxations and the size correction", "known_error": "As it's run here, against 33 measured levels of 4d and 5d metals on a site (21 in Si or Ge), this method was 0.18 eV off on average, or 14% of the gap (35% at worst), and mostly too high, where guessing mid-gap is 26% off. Any that it didn't find in the gap (5) count as at its edge. That passed our mark. The tests of the method as it's run here weren't blind: the calculation, and our rules for which values count, were refined after results on those cases had been seen, though nothing was fitted to them. Formation energies were checked only for 8 interstitial 3d metals in Si, and were 0.43 eV (16%) from measured ones on average, and mostly too low.", "formation_energies": "They are VASP's, all raised by 0.11 eV, which is our DFT code's difference from it on single points at a charge of 0, each with its own elements. That is because VASP's PAW files here are lighter."}, "values": {"host_band_gap_in_HSE06_eV": 3.33, "stable_charges": [0], "transition_levels": [], "formation_energy_with_fermi_level_at_valence_band_top_eV": {"0": 0.41}, "formation_energy_with_fermi_level_in_mid_gap_eV": 0.41, "growth_for_these_energies": {"favours_the_defect": "most", "chemical_potentials_from_elements_at_0_K_eV": {"Zr": -9.56, "Ti": -8.87}, "in_equilibrium_with": ["solid SrZrO₃ from the Materials Project"]}}, "bader_charges": {"method": "Bader's partition of r²SCAN's density in our DFT code, on VASP's structures and spins, in units of e. They are usually much smaller than formal charges.", "by_the_cell's_charge": {"0": {"guest": 2.62, "atom_that_it_replaces": 2.34, "nearest_neighbours": [{"element": "O", "count": 6, "mean_charge": -1.35, "in_the_perfect_crystal": -1.32}]}}}, "second_code": {"method": "Our DFT code repeated the stable states in r²SCAN as single points on VASP's structures and spins, with its own PAW files and its own energies of the elements. It then searched each for a lower electronic state, with the spin free and the atoms held. The structures, the band edges, any change in a larger supercell and any hydrogen-like estimate are taken from the first calculation, so those aren't checked. For a localised carrier only the closed shell at its structure was repeated, since its energy is taken from that.", "formation_energy_from_the_elements_in_mid_gap": {"VASP_eV": -0.39, "dft_eV": -0.28, "difference_as_percent": 28.5}, "search_by_charge": {"0": "It found no state more than 0.05 eV lower."}}}, "HSE06": {"method": {"name": "HSE06 supercell at one k-point, with the atoms relaxed from where r²SCAN left them after a search in PBEsol, and corrected for its size, with r²SCAN's changes of energy in a larger supercell of 130 atoms", "program": "Our DFT code, after the semilocal runs in VASP 6.6.1, with our own scripts for the search, the relaxations and the size correction", "known_error": "As it's run here, against 33 measured levels of 4d and 5d metals on a site (21 in Si or Ge), this method was 0.12 eV off on average, or 10% of the gap (32% at worst), and mostly too high, where guessing mid-gap is 26% off. Any that it didn't find in the gap (6) count as at its edge. That passed our mark. The tests of the method as it's run here weren't blind: the calculation, and our rules for which values count, were refined after results on those cases had been seen, though nothing was fitted to them."}, "values": {"host_band_gap_eV": 3.33, "stable_charges": null, "transition_levels": [{"charges": "+1/0", "above_valence_band_eV": null, "below_conduction_band_eV": null}]}}, "DD-RSH-CAM": {"method": {"name": "DD-RSH-CAM supercell at one k-point, with the atoms relaxed from where r²SCAN left them after a search in PBEsol, and corrected for its size, with r²SCAN's changes of energy in a larger supercell of 130 atoms", "program": "Our DFT code, after the semilocal runs in VASP 6.6.1, with our own scripts for the search, the relaxations and the size correction", "known_error": "As it's run here, against 31 measured levels of 4d and 5d metals on a site (21 in Si or Ge), this method was 0.17 eV off on average, or 13% of the gap (32% at worst), and mostly too high, where guessing mid-gap is 25% off. Any that it didn't find in the gap (6) count as at its edge. That passed our mark. It gave no value for 2 more. The tests of the method as it's run here weren't blind: the calculation, and our rules for which values count, were refined after results on those cases had been seen, though nothing was fitted to them."}, "values": {"host_band_gap_eV": 4.27, "stable_charges": null, "transition_levels": [{"charges": "+1/0", "above_valence_band_eV": null, "below_conduction_band_eV": null}]}}}, "agreement": "This defect has settled charges or levels only in r²SCAN, so no other functional confirms them.", "formation_energy_from_the_elements_in_mid_gap": {"about": "The guest comes from its element at 0 K, and any atom that it replaces returns to its own, so no compound limits their chemical potentials. The Fermi level is in the middle of HSE06's gap, and each method has its own lowest charge there. The elements have r²SCAN's structures and magnetic orders in each method, but for weak moments and moves worth under 0.05 eV, and any change that r²SCAN found in a larger supercell is added in each. Unless it's noted otherwise, the r²SCAN and rev-vdW-DF2 values are VASP's, shifted by our DFT code's difference from it on single points in r²SCAN. The HSE06 value comes from the same code and supercells as its levels, with no dispersion forces. The rev-vdW-DF2 value comes from single points in VASP on r²SCAN's structures and spins, at each charge within 0.5 eV of the lowest in r²SCAN. HSE06's and rev-vdW-DF2's formation energies haven't been checked against measurements. HSE06's value rests on elemental Ti and Zr, and a hybrid is poorly suited to a metal with partly filled d bands.", "r²SCAN": {"program": "VASP, shifted towards our DFT code", "charge": 0, "energy_eV": -0.28}, "HSE06": {"program": "our DFT code", "charge": 0, "energy_eV": -0.38, "by_charge_with_fermi_level_at_valence_band_top_eV": {"0": -0.38}}, "rev-vdW-DF2": {"program": "VASP, shifted towards our DFT code", "charge": 0, "energy_eV": -0.21}, "agreement": {"on_the_sign": "they agree", "spread_eV": 0.17, "spread_as_percent_of_the_mean_size": 59}}, "explaining_quantities": {"about": "These are for the first supercell, and the charges that came out stable, except those whose energy is only an estimate. Each functional relaxes from the last one's structure, and stops once it's predicted to gain under 8 meV more (16 in r²SCAN, after its first step), so distances may be a few hundredths of an Å off its own minimum, or still the last one's. One k-point can split bonds that should be equal, by as much as 6% for a soft centre in a narrow gap, and so a splitting of that size doesn't show a real distortion. A guest's move off its site may be false too. Orbitals are Kohn–Sham ones at the supercell's one k-point, which misses the band edges, and count from that functional's own valence-band top with no correction for the cell's charge, so they aren't transition levels. The nearest atoms needn't all be bonded.", "host_band_edges_on_r²SCAN's_structure_with_the_mean_potentials_aligned": {"r²SCAN": {"valence_band_top_eV": 0.0, "conduction_band_bottom_eV": 2.24}, "HSE06": {"valence_band_top_eV": -0.7, "conduction_band_bottom_eV": 2.63}}, "r²SCAN": {"moments_and_shares": "within VASP's atomic spheres", "nearest_atoms_of_the_replaced_atom_Å": {"O": [1.95, 1.95, 1.95, 1.95, 1.95, 1.95]}, "by_charge": {"+1": {"is_settled": false, "nearest_atoms_Å": {"O": [2.04, 2.04, 2.04, 2.04, 2.05, 2.08]}, "guest_off_its_site_Å": 0.03, "largest_move_of_a_host_atom_Å": 0.38, "percent_of_the_trapped_carrier_on_the_guest": 1}, "0": {"nearest_atoms_Å": {"O": [2.04, 2.04, 2.04, 2.04, 2.05, 2.05]}, "guest_off_its_site_Å": 0.0, "largest_move_of_a_host_atom_Å": 0.26, "the_cell's_moment_μB": 0, "highest_filled_orbital": {"eV": -0.34, "percent_on_the_guest": 0}, "lowest_empty_orbital": {"eV": 2.67, "percent_on_the_guest": 1}}}}, "HSE06": {"moments_and_shares": "Hirshfeld's and Voronoi's, in our DFT code", "nearest_atoms_of_the_replaced_atom_Å": {"O": [1.95, 1.95, 1.95, 1.95, 1.95, 1.95]}, "by_charge": {"+1": {"is_settled": false, "nearest_atoms_Å": {"O": [2.04, 2.04, 2.05, 2.05, 2.06, 2.08]}, "guest_off_its_site_Å": 0.03, "largest_move_of_a_host_atom_Å": 0.37, "the_cell's_moment_μB": 1, "moment_on_the_guest_μB": 0.01, "highest_filled_orbital": {"eV": -0.32, "percent_on_the_guest": 0}, "lowest_empty_orbital": {"eV": 1.2, "percent_on_the_guest": 1}}, "0": {"is_settled": false, "nearest_atoms_Å": {"O": [2.05, 2.05, 2.05, 2.05, 2.05, 2.05]}, "guest_off_its_site_Å": 0.0, "largest_move_of_a_host_atom_Å": 0.24, "the_cell's_moment_μB": 0, "highest_filled_orbital": {"eV": -0.33, "percent_on_the_guest": 0}, "lowest_empty_orbital": {"eV": 3.81, "percent_on_the_guest": 1}}}}, "DD-RSH-CAM": {"moments_and_shares": "Hirshfeld's and Voronoi's, in our DFT code", "nearest_atoms_of_the_replaced_atom_Å": {"O": [1.95, 1.95, 1.95, 1.95, 1.95, 1.95]}, "by_charge": {"+2": {"is_settled": false, "nearest_atoms_Å": {"O": [1.94, 1.94, 2.03, 2.05, 2.08, 2.09]}, "guest_off_its_site_Å": 0.21, "largest_move_of_a_host_atom_Å": 0.85, "the_cell's_moment_μB": 0, "highest_filled_orbital": {"eV": -0.18, "percent_on_the_guest": 0}, "lowest_empty_orbital": {"eV": 4.83, "percent_on_the_guest": 1}}, "+1": {"is_settled": false, "nearest_atoms_Å": {"O": [2.04, 2.04, 2.05, 2.05, 2.06, 2.08]}, "guest_off_its_site_Å": 0.03, "largest_move_of_a_host_atom_Å": 0.32, "the_cell's_moment_μB": 1, "moment_on_the_guest_μB": 0.0, "highest_filled_orbital": {"eV": -0.31, "percent_on_the_guest": 0}, "lowest_empty_orbital": {"eV": 2.52, "percent_on_the_guest": 1}}, "0": {"is_settled": false, "nearest_atoms_Å": {"O": [2.04, 2.04, 2.04, 2.04, 2.05, 2.05]}, "guest_off_its_site_Å": 0.0, "largest_move_of_a_host_atom_Å": 0.18, "the_cell's_moment_μB": 0, "highest_filled_orbital": {"eV": -0.29, "percent_on_the_guest": 0}, "lowest_empty_orbital": {"eV": 4.77, "percent_on_the_guest": 2}}}}}, "structure": {"host": {"relaxed_in": "r²SCAN", "relaxed_by": "our DFT code", "cell": {"a": 3.907}, "sites": [["Sr", "1a", 0, 0, 0], ["Ti", "1b", 0.5, 0.5, 0.5], ["O", "3c", 0, 0.5, 0.5]], "starting_structure": "a measured one from the Crystallography Open Database"}, "defect_in_r²SCAN": {"supercell_vectors_Å": [[3.907, 7.813, 3.907], [3.907, 3.907, -7.813], [-3.907, 7.813, -3.907]], "the_16_nearest_atoms_from_the_guest_by_charge_Å": {"+1, not settled": [["O", -0.1, -0.08, 2.03], ["O", 0.09, 0.1, -2.04], ["O", 0.24, -2.03, -0.09], ["O", -0.24, 2.03, 0.06], ["O", 2.04, 0.2, 0.08], ["O", -2.05, -0.34, -0.08], ["Sr", 2.0, -1.96, -1.98], ["Sr", -1.95, -1.99, 2.0], ["Sr", 1.98, 1.98, -1.98], ["Sr", 2.02, -1.97, 1.96], ["Sr", -1.94, 2.0, -2.02], ["Sr", 2.01, 1.97, 1.98], ["Sr", -1.96, 2.0, 2.01], ["Sr", -1.95, -2.0, -2.03], ["Ti", 0.05, -3.91, 0.0], ["Ti", -3.92, 0.1, -0.01]], "0": [["O", 0.15, 0.1, -2.03], ["O", -0.16, -0.1, 2.03], ["O", 2.03, 0.2, 0.14], ["O", 0.2, -2.03, -0.09], ["O", -0.22, 2.03, 0.1], ["O", -2.04, -0.2, -0.15], ["Sr", -1.97, -1.98, 1.97], ["Sr", 1.98, -1.98, 1.97], ["Sr", -1.98, 1.98, -1.98], ["Sr", 1.98, 1.97, -1.98], ["Sr", -1.99, 1.97, 1.98], ["Sr", 1.99, -1.97, -1.98], ["Sr", 1.98, 1.98, 1.99], ["Sr", -1.97, -1.99, -2.0], ["Ti", -0.01, 3.93, -0.01], ["Ti", 0.0, 0.0, 3.93]]}}}, "notes": {"on all the methods": ["The perfect crystal gains by a distortion that a defect or a carrier set off in another calculation, so it is probably unstable at 0 K. These numbers count from the undistorted form, and a state whose cell has taken up that distortion comes out too low.", "Charges from +2 to −2 were calculated, in a supercell of 60 atoms whose images lie 9.6 Å apart. There, at one mean-value k-point, away from Γ, VASP relaxed 33 defect structures with PBEsol, and then, with r²SCAN, the best at each charge that the defect held. A relaxation stops, often at its first step in the second functional, once it is predicted to gain under 4 meV more in the first or 8 meV in the second (16 after its first step), and that gain is counted. One that runs out of steps may have up to 50 meV left. The size correction (after Kumagai and Oba) uses a static permittivity taken as over 200. In our DFT code's perturbation theory with r²SCAN a polar vibration is imaginary, at 91i cm⁻¹, so the crystal has no static permittivity of its own, and that vibration is taken as real and very soft. Of the structures in PBEsol, 16 began from random distortions, at charges of +2 and 0, and twelve of these came to no usable end. Where PBEsol left other forms near the best there, the lowest few were relaxed in r²SCAN too. That stage found no clearly lower state that is counted. Since the first supercell's size can decide between close structures, one more of them, at a charge of 0, was relaxed in r²SCAN in a larger one too. No clearly lower state came of that.", "An electron that might trap itself beside it wasn't sought.", "Only the nearest neighbours are listed, so longer bonds may be left out.", "Every value leaves out spin–orbit coupling, which in r²SCAN narrows the host's gap by 0.02 eV (1%).", "The host was relaxed with its symmetry kept. On a coarser k-mesh that both codes took, VASP's gap with the supercell's PAW files differs from our DFT code's in HSE06 by −0.077 eV (−2.3%), and in DD-RSH-CAM by −0.089 eV (−2.1%). The conduction-band bottom is set by our DFT code's gap, so depths below it from VASP's cells would change by as much against VASP's own.", "DD-RSH-CAM's share of exact exchange comes from the electronic permittivity in r²SCAN, and wasn't made self-consistent. Fitted to the screening in the random-phase approximation on r²SCAN's bands, its inverse range is 1.43 Å⁻¹.", "The search can still miss a lower structure. In 91 settled defects of a random sample, twelve further random starting structures at each charge that they held lowered the least energy at some Fermi level by over 0.1 eV in 11, in r²SCAN's first supercell. The median of those falls was 0.4 eV (17% of the gap), and the largest 1.9 eV. Counting unstable charges too, 27 of 424 states fell by over 0.1 eV. This record's values include no such further random structures.", "To scale any error here, 0.1 eV is 3% of this crystal's gap in HSE06. The tests and other runs of ours that the methods' notes cite mostly used earlier builds of the programs."], "on r²SCAN": ["Aligned by the mean electrostatic potential, HSE06's valence-band top lies 0.70 eV below r²SCAN's, and its conduction-band bottom 0.39 eV above r²SCAN's, whose gap is 2.24 eV with the supercell's settings. Unless it is said below, a deep level stays put while those edges move, so its depth changes by that edge's shift.", "With r²SCAN, VASP also relaxed the states that are stable or nearly so in a larger supercell, of 130 atoms whose images lie 12.4 Å apart, and corrected them likewise. That changed their energies by −0.10 eV at +1 with the hole trapped and −0.07 eV at 0. The results include those changes, while the structures and the relaxation that follows a capture are the first cell's. Any other charge takes the change of the nearest one that was repeated without a trapped carrier. Counting from the valence-band top, the first cell alone gave (+1/0) at 0.15 eV. Not all of that is settled.", "At a charge of 0, it has 6 O at 2.04 Å, where Ti had 6 O at 1.95 Å. At a charge of +1 the defect has the localised hole. 56% of its orbital is on one O, with 21% in all on two more O nearby. The first O's 2 bonds to Ti, of 1.95 Å, lengthen by 0.10 Å, and its 4 bonds to Sr, of 2.58 to 2.96 Å, change by between −0.03 and +0.08 Å. Farther out, two O at 2.71 to 2.75 Å move most, by 0.14 to 0.17 Å.", "At a charge of +2 it or the atoms near it can rearrange, but the best such structure that was found misses being stable by 0.46 eV where it comes nearest: it has 6 O at 1.94 to 2.10 Å, where Ti had 6 O at 1.95 Å, and 2 O atoms have moved 0.7 to 0.8 Å off their sites, and two O have formed a bond of 1.54 Å.", "The following capture's numbers are only for information, and aren't settled, since the energy of one of its two charges isn't. At a charge of +1 the defect can capture an electron from the conduction-band bottom, which frees 3.16 eV. The atoms then move, by 2.0 amu^½ Å in mass-weighted distance, and give 0.90 eV to phonons, so the emission peaks at 2.26 eV. Of that relaxation, 0.33 eV is the correction for the cell's size, mostly for the ions' polarisation beyond it. The motion and its forces are only those within the cell. By the forces that set off that motion, the phonons' mean energy is 62 meV, and so the Huang–Rhys factor is 14. That makes the band 0.56 eV wide at half its height in the cold, and 0.61 eV at 300 K. The two states' parabolas cross 1.4 eV up, which is the classical barrier to capture without light. Any error in HSE06's gap passes into these energies.", "Where Zr has a partly filled d or f shell, its levels are less sure, since r²SCAN misplaces such a shell.", "A hole traps itself beside it by 0.17 eV, and in the perfect crystal by perhaps 0.15 eV, so the defect hardly binds it, and the energy and levels at a charge of +1 aren't counted.", "These numbers aren't settled, and are only for information. With the Fermi level at the valence-band top, the formation energy came out at 0.69 eV at a charge of +2 and 0.23 eV at +1. A localised carrier's energy is from an orbital of the distorted cell without it, and moves with its band edge from r²SCAN to HSE06. Counted from the valence-band top, the runs put the level (+1/0) at 0.17 eV.", "O₂ is taken as no richer than at 1000 K and 1 bar, and all else is at 0 K.", "In such a compound of Ti, HSE06's gap may be too wide as well as too narrow, and the levels' depths err with it. The edges' error also passes into the formation energies of charged states, and of those with a shallow or localised carrier.", "The chemical potentials rest on energies at 0 K in r²SCAN, by our DFT code, of the elements, the host and any competing phases, each relaxed within its symmetry and searched for lower magnetic states in small cells. Those phases were picked from lists of known and predicted crystals by earlier calculations and learned potentials' estimates, so one may have been missed. Unmeasured cells that seem to be only the host with a little of the guest weren't counted.", "The formation energy depends only on the difference between the two chemical potentials, and other pairs may give the same."], "on HSE06": ["Our DFT code then relaxed the perfect cell and three of the defect's structures in HSE06, on the same lattice. The perfect cell's atoms hardly moved. The valence-band top is the perfect cell's highest level, moved by HSE06's step from its k-point to the true top, and the gap of 3.3 eV is HSE06's by our DFT code.", "The study in r²SCAN has these doubts. A hole traps itself beside it by 0.17 eV, and in the perfect crystal by perhaps 0.15 eV, so the defect hardly binds it, and the energy and levels at a charge of +1 aren't counted. The hybrid started only from its structures, so a level beside a charge of +1 isn't settled here either.", "At each structure's end our DFT code searched for a lower electronic state, with the net spin free. The atoms were held in that search, so it can miss a state that is lower only once they have moved. For the states that count it found none more than 0.03 eV lower.", "With r²SCAN, VASP also relaxed the states that are stable or nearly so in a larger supercell, of 130 atoms whose images lie 12.4 Å apart, and corrected them likewise. That changed their energies by −0.10 eV at +1 and −0.07 eV at 0. HSE06 wasn't run in that cell, and its energies at those charges are given the same changes. Any other charge takes the change of the nearest one that was repeated without a trapped carrier. Where its own hole is spread and not trapped, that state takes the change of the one without it.", "As the Fermi level rises through the gap, the defect's charge seems to go from +1 to 0. (+1/0) isn't settled, and came out 0.13 eV above the valence-band top and 3.20 eV below the conduction-band bottom. No negative state was found to be stable in the gap.", "Counting from the valence-band top, the study from r²SCAN's energies, in the same gap, has (+1/0) at 0.17 eV. That study's energy at a charge of +1 isn't plain r²SCAN's, whose self-interaction tends to spread a carrier. The trapped hole's energy is taken from its orbital, as calculated in the same structure without that carrier. Not all of that study's levels are settled.", "At a charge of 0, it has 6 O at 2.05 Å, where Ti had 6 O at 1.95 Å. At a charge of +1, with one unpaired electron and 66% of the atoms' spin on one O, it has 6 O at 2.04 to 2.08 Å, where Ti had 6 O at 1.95 Å.", "At a charge of +2 it can rearrange, but the best such structure that was found misses being stable by 0.09 eV where it comes nearest: it has 6 O at 1.94 to 2.09 Å, where Ti had 6 O at 1.95 Å, and 2 O atoms have moved 0.7 to 0.8 Å off their sites, and two O have formed a bond of 1.48 Å.", "The defect's own relaxation in HSE06 gained 0.08 eV at +2, 0.04 eV at +1 and 0.03 eV at 0.", "Where Zr has a partly filled d or f shell, its levels are less sure, since its starting structures and spins come from semilocal functionals, and a hybrid too can misplace such a shell.", "In such a compound of Ti, HSE06's gap may be too wide as well as too narrow, and the levels' depths err with it.", "The search can miss holes that are trapped on separate anions, and the hybrid was given a further start for them only where its notes say so, on one choice of atoms. So a state with several holes may lie lower than any here, by some tenths of an eV or more, which would move or add levels on the valence band's side."], "on DD-RSH-CAM": ["Our DFT code then relaxed the perfect cell and three of the defect's structures in DD-RSH-CAM, on the same lattice. The perfect cell's atoms hardly moved. The valence-band top is the perfect cell's highest level, moved by DD-RSH-CAM's step from its k-point to the true top, and the gap of 4.3 eV is DD-RSH-CAM's by our DFT code. DD-RSH-CAM's share of exact exchange falls from 100% at short range to 18% at long range, which is the inverse of the crystal's electronic permittivity, and is half way between at 0.3 Å. Where a band edge is made of d levels whose shell isn't full, DD-RSH-CAM's gap can be far too wide: by 1 to 3 eV in the monoxides from MnO to NiO (Liu et al., 2020, J. Phys.: Condens. Matter 32, 015502). In our tests it is 0.7 eV too wide in TiO₂, whose shell is empty, and in LiCoO₂, whose cobalt has no moment, it is 6.5 eV where HSE06 gives 4.2.", "The study in r²SCAN has these doubts. A hole traps itself beside it by 0.17 eV, and in the perfect crystal by perhaps 0.15 eV, so the defect hardly binds it, and the energy and levels at a charge of +1 aren't counted. The hybrid started only from its structures, so a level beside a charge of +1 isn't settled here either.", "At a charge of +2, some of the holes are in a bond between the host's own O atoms. In DD-RSH-CAM the lowest such bond that we found in the perfect crystal, calculated likewise, has its own level (+2/0) 1.04 eV above the valence-band top. The defect's state in DD-RSH-CAM lies 0.97 eV higher than it would with such holes in such bonds far away (by that bond's energy in the first supercell), so they are taken as the host's, and that method counts no charge from +2 up. Whether a charge more positive than +1 is stable isn't known.", "At each structure's end our DFT code searched for a lower electronic state, with the net spin free. The atoms were held in that search, so it can miss a state that is lower only once they have moved. For the states that count it found none more than 0.03 eV lower.", "With r²SCAN, VASP also relaxed the states that are stable or nearly so in a larger supercell, of 130 atoms whose images lie 12.4 Å apart, and corrected them likewise. That changed their energies by −0.10 eV at +1 and −0.07 eV at 0. DD-RSH-CAM wasn't run in that cell, and its energies at those charges are given the same changes. Any other charge takes the change of the nearest one that was repeated without a trapped carrier. Where its own hole is spread and not trapped, that state takes the change of the one without it.", "As the Fermi level rises through the gap, the defect's charge seems to go from +2 to +1, then 0. (+2/+1) isn't settled, and came out 0.27 eV above the valence-band top and 4.00 eV below the conduction-band bottom. (+1/0) isn't settled, and came out 0.78 eV above the valence-band top and 3.48 eV below the conduction-band bottom. No negative state was found to be stable in the gap.", "Counting from the valence-band top, the study from r²SCAN's energies, in HSE06's gap of 3.3 eV, has (+1/0) at 0.17 eV. That puts (+1/0) 3.16 eV below HSE06's conduction-band bottom. That study's energy at a charge of +1 isn't plain r²SCAN's, whose self-interaction tends to spread a carrier. The trapped hole's energy is taken from its orbital, as calculated in the same structure without that carrier. Not all of that study's levels are settled.", "At a charge of 0, it has 6 O at 2.04 Å, where Ti had 6 O at 1.95 Å. At a charge of +1, with one unpaired electron and 73% of the atoms' spin on one O, it has 6 O at 2.04 to 2.08 Å, where Ti had 6 O at 1.95 Å. At a charge of +2, it has 6 O at 1.94 to 2.09 Å, where Ti had 6 O at 1.95 Å, and one O atom has moved 0.8 Å off its site, and two O have formed a bond of 1.47 Å.", "The defect's own relaxation in DD-RSH-CAM gained 0.14 eV at +2, 0.12 eV at +1 and 0.09 eV at 0.", "The following capture's numbers are only for information, and aren't settled, since its level isn't. At a charge of +1 the defect can capture an electron from the conduction-band bottom, which frees 3.48 eV. The atoms then move, by 2.3 amu^½ Å in mass-weighted distance, and give 1.12 eV to phonons, so the emission peaks at 2.36 eV. Of that relaxation, 0.20 eV is the correction for the cell's size, mostly for the ions' polarisation beyond it. The motion and its forces are only those within the cell. By the forces that set off that motion, the phonons' mean energy is 63 meV, and so the Huang–Rhys factor is 18. That makes the band 0.62 eV wide at half its height in the cold, and 0.68 eV at 300 K. The two states' parabolas cross 1.2 eV up, which is the classical barrier to capture without light. Any error in DD-RSH-CAM's gap passes into these energies.", "Where Zr has a partly filled d or f shell, its levels are less sure, since its starting structures and spins come from semilocal functionals, and a hybrid too can misplace such a shell. That near the valence-band top, and at so high a charge, (+2/+1) may not lie in the gap at all, given the error of the correction for the cell's size.", "The search can miss holes that are trapped on separate anions, and the hybrid was given a further start for them only where its notes say so, on one choice of atoms. So a state with several holes may lie lower than any here, by some tenths of an eV or more, which would move or add levels on the valence band's side.", "This Zr has no valence electron left to give once the defect's charge is 0, so at +2 the further holes are on the host's atoms."]}, "run_times": ["HSE06 single point, with a search for lower states, in our DFT code (60 atoms): 207 s on 8 vCPUs (AMD EPYC).", "HSE06 relaxation, with a search for lower states, in our DFT code, 4 runs (60 atoms): 83 to 1,153 s each on 8 vCPUs (AMD EPYC, Intel Xeon).", "HSE06 band edges of the host in our DFT code (5 atoms): 6 s on 16 vCPUs (AMD EPYC).", "DD-RSH-CAM single point, with a search for lower states, in our DFT code, 2 runs (60 atoms): 136 to 386 s each on 8 vCPUs (AMD EPYC).", "DD-RSH-CAM relaxation, with a search for lower states, in our DFT code, 5 runs (60 atoms): 120 to 1,921 s each on 8 vCPUs (AMD EPYC, Intel Xeon).", "DD-RSH-CAM band edges of the host in our DFT code (5 atoms): 7 s on 16 vCPUs (AMD EPYC).", "HSE06 single point of a reference in our DFT code, 2 runs (2 atoms): 37 to 41 s each on 8 vCPUs (AMD EPYC).", "r²SCAN single point, with a search for lower states, in our DFT code, 3 runs (60 atoms): 30 to 43 s each on 8 vCPUs (AMD EPYC).", "r²SCAN single point of a reference in our DFT code, 2 runs (2 atoms): 6 to 8 s each on 8 vCPUs (AMD EPYC)."]}